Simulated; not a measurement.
{"formula": "Y2Co2SiC", "space_group": "Immm", "property": "relaxed structure and formation energy", "method": {"name": "r²SCAN", "program": "dft", "known_error": "On magnetic metals in our tests, it missed measured formation enthalpies by 0.08 eV per atom and volumes by 2% on average. Its competing phases and elements may have used one too. Put on one zero, their energies agreed within 0.13 meV per atom in nine of ten, but about one magnetic run in fifty ended in another state."}, "notes": ["A learned potential took the relaxation's first steps, and DFT finished it. No distortion of lower symmetry was looked for, except any that an order of spins or orbitals brings, so the crystal may be unstable against one.", "The hull is built from a list of measured and predicted phases of these elements, in the same method. Most of those were relaxed by a learned potential and then loosely by DFT, which in a few left the potential's cell as it was.", "In our tests the cohesive energies of 22 transition metals missed by 0.4 eV per atom on average, and a compound carries its elements' errors in proportion.", "The states at the Fermi level are averaged over about 0.1 eV.", "Our list of phases has no other structure of this formula, so none was compared.", "r²SCAN puts the magnetic metals Cr, Fe and Co too low in energy beside many of their compounds, so one that has been made can seem unstable, most of all where that element is among its competing phases. In our tests, the formation energies of CoSb, Co₂P, Zr₂Co, HfCo₂, FeGe, FeSi and Cr₃Si lay about 0.1 to 0.2 eV per atom above measured ones, but those of Pt's alloys with Cr or Fe (CrPt₃, FePt, FePt₃ and Fe₃Pt) lay about as far below.", "r²SCAN can give a metal moments that are too large, or that the real one lacks, and can choose the wrong order."], "structure": {"cell": {"a": 3.781, "b": 6.089, "c": 8.601}, "sites": [["Y", "4i", 0, 0, 0.3074], ["Co", "4g", 0, 0.2085, 0], ["Si", "2b", 0, 0.5, 0.5], ["C", "2d", 0.5, 0, 0.5]], "relaxed_in": "r²SCAN", "before_relaxation": {"source": "a calculated one, made by putting other elements into a structure from the Materials Project or the Crystallography Open Database and relaxing it with the learned potential PET-OMat", "space_group": "Immm", "cell": {"a": 3.816, "b": 6.108, "c": 8.512}, "sites": [["Y", "4i", 0, 0, 0.3064], ["Co", "4g", 0, 0.2097, 0], ["Si", "2b", 0, 0.5, 0.5], ["C", "2d", 0.5, 0, 0.5]]}}, "values": {"formation_energy_eV_per_atom": -0.541, "energy_above_hull_meV_per_atom": 0, "cohesive_energy_eV_per_atom": 5.54, "band_gap_eV": 0.0, "states_at_fermi_level_per_eV_per_atom": 0.18, "unenhanced_sommerfeld_coefficient_mJ_per_K2_per_mol_of_atoms": 0.43, "density_g_per_cm3": 5.63, "volume_Å3_per_atom": 16.5, "magnetic_order": "antiferromagnetic", "kind_of_order_is_decided_in_this_method": true, "net_moment_μB_per_formula_unit": 0.0, "dimensions_of_bonding": 3, "is_polar": false, "nearest_neighbours_Å": {"Co–C": 1.77, "Co–Si": 2.28, "Y–C": 2.51}, "neighbours": {"Y": "2 C at 2.51 Å (98° apart), 6 Co (2 at 2.93 and 4 at 3.08 Å), 2 Si at 3.25 Å and 1 Y at 3.31 Å [2 more Si at 3.47 Å]", "Co": "1 C at 1.77 Å, 2 Si at 2.28 Å, 1 Co at 2.54 Å and 6 Y (2 at 2.93 and 4 at 3.08 Å)", "Si": "4 Co at 2.28 Å and 4 Y at 3.25 Å [4 more Y at 3.47 Å]", "C": "2 Co at 1.77 Å (180° apart) and 4 Y at 2.51 Å [CCo₂Y₄ octahedron, angles 82 to 98°]"}, "shortest_distances_of_other_pairs_Å": {"Si–Si": 3.78}, "lowest_mixture_of_other_formulas": [{"formula": "YCoC", "space_group": "P4_2/mmc", "share_of_atoms": 0.5, "formation_energy_eV_per_atom": -0.37, "structure_is_from": "the Materials Project"}, {"formula": "YCoSi", "space_group": "P4/nmm", "share_of_atoms": 0.5, "formation_energy_eV_per_atom": -0.702, "structure_is_by_analogy": true}], "energy_above_that_mixture_meV_per_atom": -5}, "notes_on_the_results": {"notes": ["The formation energy is relative to hcp Y (ferromagnetic in r²SCAN, unlike the real metal; the moments lower it by about 40 meV per atom), ferromagnetic fcc Co (lower in r²SCAN than its usual form), diamond Si and graphite.", "The relaxed crystal is itself among the listed phases, one built by analogy with a form of Nd₂Co₂SiC.", "It has no gap, as the valence and conduction bands overlap, by at least 0.33 eV."]}, "run_times": {"relaxation_and_ground_state": ["r²SCAN single point, 8 runs (6 atoms): from 7 s (576 k-points, light settings) to 47 s (864 k-points, spin-polarised) on 4 vCPUs, summing to 3.0 min.", "r²SCAN single point, 10 runs (12 atoms, spin-polarised): from 14 s (270 k-points, light settings) to 36 s (288 k-points, light settings) on 16 vCPUs (AMD EPYC), summing to 3.6 min.", "r²SCAN relaxation, 5 runs (spin-polarised): from 20 s (6 atoms, 864 k-points, 4 steps) to 29 s (12 atoms, 180 k-points, 6 steps) on 16 vCPUs (AMD EPYC), summing to 2.0 min.", "r²SCAN single point with band energies, 3 runs (12 atoms, 504 k-points, spin-polarised): from 29 s (bands at 15 k-points) to 67 s (bands at 347 k-points) on 16 vCPUs (AMD EPYC), summing to 2.1 min.", "Together these used 2.3 vCPU-hours."]}}